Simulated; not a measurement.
{"formula": "MgZn7Se8", "space_group": "F-43m", "property": "point defect", "of": {"defect": "Ti on Mg's site"}, "method": {"name": "HSE06 supercell at one k-point, with the atoms relaxed from where r²SCAN left them after a search in PBEsol, and corrected for its size, with r²SCAN's changes of energy in a larger supercell of 128 atoms", "program": "VASP 6.6.1, with our DFT code for the band gap and the permittivities, and pydefect 0.10.1 for the correction", "known_error": "Twelve levels of V to Ni in five semiconductors, none an oxide or halide, lay 0.2 eV too near the valence band on average and up to 0.75; those tests had no larger supercell and no relaxation in the hybrid. This method failed a later check on 3d metals on a host atom's site, though it would have passed without the cases in Ge. It missed 10 of 29 measured levels, and we allowed at most a fifth. With each missed one put at a band edge, it was off by 22% of the gap on average, and a guess of mid-gap by 22%. That leaves out 16 more, which it hadn't settled or hadn't been run for. Of the 14 in hosts other than Ge it missed 1, and was off by 9%, against that guess's 22%."}, "notes": ["Charges from +2 to 0 were calculated, in a supercell of 64 atoms whose images lie 11.4 Å apart. There, at one mean-value k-point, away from Γ, VASP relaxed ten defect structures with PBEsol, and then, with r²SCAN, the best at each charge that the defect held. A relaxation stops, often at its first step in the second functional, once it is predicted to gain under 4 meV more in the first or 8 meV in the second, and that gain is counted. One that runs out of steps may have up to 50 meV left. The size correction (after Kumagai and Oba) uses a static permittivity of 9.1.", "Each charge's spin was chosen at a k-point that splits degenerate levels, and in PBEsol unless another came close there, so a higher one may be the true one. Only the nearest neighbours are listed, so longer bonds may be left out.", "The remaining notes are on the crystal's structure and ground state.", "The gap in r²SCAN is typically 20 to 30% too narrow, by our tests."], "caution": "Some of these results are doubtful; see the notes after them.", "values": {"host_band_gap_eV": 2.49, "stable_charges": [2, 1, 0], "further_charges_may_be_stable": true, "transition_levels": [{"charges": "+2/+1", "above_valence_band_eV": 0.39, "below_conduction_band_eV": 2.1}, {"charges": "+1/0", "above_valence_band_eV": 1.49, "below_conduction_band_eV": 1.0}], "capture_of_a_carrier": {"charge_before": 0, "captures": "hole", "zero_phonon_line_eV": 1.49, "relaxation_energy_eV": 0.3, "mean_phonon_energy_meV": 26, "huang_rhys_factor": 11.4, "classical_barrier_to_nonradiative_capture_eV": 1.21, "emission_peak_if_radiative_eV": 1.2, "emission_width_at_300_K_eV": 0.3}}, "structure": {"cell": {"a": 11.402}, "sites": [["Mg", "4a", 0, 0, 0], ["Zn", "4b", 0.5, 0.5, 0.5], ["Zn", "24g", 0, 0.25, 0.25], ["Se", "16e", 0.128, 0.128, 0.128], ["Se", "16e", 0.6251, 0.6251, 0.6251]], "relaxed_in": "r²SCAN", "starting_structure": "an ordered model of a disordered alloy, made by putting other elements into a structure from the Materials Project or the Crystallography Open Database and relaxing it with the learned potential PET-OMat"}, "ground_state": {"method": "r²SCAN", "program": "our DFT code", "energy_above_hull_meV_per_atom": 9, "magnetic_order": "none"}, "notes_on_the_results": {"notes": ["VASP then relaxed the perfect cell and three of the defect's structures in HSE06, on the same lattice. The perfect cell's atoms hardly moved. The valence-band top is the perfect cell's highest level, moved by r²SCAN's step from its k-point to the true top, and the gap of 2.5 eV is HSE06's by our DFT code.", "With r²SCAN, VASP also relaxed the states that are stable or nearly so in a larger supercell, of 128 atoms whose images lie 16.1 Å apart, and corrected them likewise. That changed their energies by +0.10 eV at +2, +0.03 eV at +1 and 0.00 eV at 0. HSE06 wasn't run in that cell, and its energies at those charges are given the same changes.", "As the Fermi level rises through the gap, the defect's charge goes from +2 to +1, then 0. (+2/+1) lies 0.39 eV above the valence-band top and 2.10 eV below the conduction-band bottom. (+1/0) lies 1.49 eV above the valence-band top and 1.00 eV below the conduction-band bottom. No negative state was found to be stable in the gap.", "Counting from the valence-band top, the study from r²SCAN's energies, in the same gap, has (+2/+1) at 0.79 eV; (+1/0) at 1.63 eV.", "At a charge of +2, it has 4 Se at 2.41 Å, where Mg had 4 Se at 2.53 Å. At a charge of +1, with one unpaired electron and 91% of the atoms' spin on one Ti, it has 4 Se at 2.48 Å, where Mg had 4 Se at 2.53 Å. At a charge of 0, with two unpaired electrons and 93% of the atoms' spin on one Ti, it has 4 Se at 2.55 Å, where Mg had 4 Se at 2.53 Å.", "The defect's own relaxation in HSE06 gained 0.06 eV at +2, 0.01 eV at +1 and 0.02 eV at 0.", "At a charge of 0 the defect can capture a hole from the valence-band top, which frees 1.49 eV. The atoms then move, by 1.7 amu^½ Å in mass-weighted distance, and give 0.30 eV to phonons, so the emission peaks at 1.20 eV. Of that relaxation, 0.10 eV is the correction for the cell's size, mostly for the ions' polarisation beyond it. The motion and its forces are only those within the cell. By the forces that set off that motion, the phonons' mean energy is 26 meV, and so the Huang–Rhys factor is 11. That makes the band 0.21 eV wide at half its height in the cold, and 0.30 eV at 300 K. The two states' parabolas cross 1.2 eV up, which is the classical barrier to capture without light. Any error in HSE06's gap passes into these energies. Stiff modes rule the phonons' mean energy, so the Huang–Rhys factor is a lower bound. This isn't the light of a transition within Ti's own d or f shells, which wasn't calculated. In our one test, HSE06 put the emission of C in GaN 0.6 eV too low.", "Where Ti has a partly filled d or f shell, its levels are less sure, since its starting structures and spins come from semilocal functionals, and a hybrid too can misplace such a shell. No run was made at a negative charge, since the search stops where PBEsol shows no level of the defect's own for more electrons, so such a state isn't ruled out.", "HSE06 often makes so wide a gap too narrow, by a few tenths of an eV or, in the widest, by over 2 eV, so levels may lie further from one edge or both than is given, and one just inside the true gap may be missed.", "The functionals r²SCAN, HSE06 and DD-RSH-CAM agree that this defect can turn positive (a donor level), and that it is stable at a charge of +2, +1 and 0. A level counts here however deep it is, and needn't dope the crystal. Further charges may be stable in each. Of the levels that can be compared, (+2/+1) differs most: r²SCAN, HSE06 and DD-RSH-CAM put it 32%, 16% and 2% of the way up their gaps, and differ by 30% of the gap. These results aren't independent: each hybrid starts from r²SCAN's structures and spins and tries no other charge, and r²SCAN takes HSE06's band edges.", "Across a series of dopants on Mg's site in this crystal, r²SCAN and HSE06 agree on the trend of the levels that both give as values. Among 6 dopants, 12 pairs of those levels have the same charges and lie at least 5% of the gap apart in some functional, and both put 12 of these pairs in the same order. That leaves out any level that one of them doesn't settle, on which they may agree less. On whether a dopant can turn positive, negative, both or neither anywhere in the gap, they agree for 6 of the 6 whose stable charges both give. DD-RSH-CAM has too few of those levels to be compared."]}, "run_times": {"this_property": ["Our DFT code, r²SCAN single point (16 atoms, 3×3×3 k-mesh): 11 s on 4 vCPUs (AMD EPYC).", "Our DFT code, HSE06 single point with band energies (16 atoms, 3×3×3 k-mesh, bands at 1 k-point): 47 s on 16 vCPUs (AMD EPYC).", "Our DFT code, r²SCAN single point with band energies (16 atoms, 4×4×4 k-mesh, bands at 4 k-points): 15 s on 4 vCPUs (AMD EPYC).", "Our DFT code, r²SCAN DFPT Γ-point phonons, permittivity and Born charges with their ground state (16 atoms, 4×4×4 k-mesh, further k-points of its own for the field's response): 81 s on 16 vCPUs (AMD EPYC).", "pydefect, finite-size charge corrections, 13 runs: 2 to 3 s each on 4 vCPUs (AMD EPYC), summing to 29 s.", "Its runs, timed or not, include those on the perfect crystal, and the semilocal search for the defect's structures."]}}